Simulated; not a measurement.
{"formula": "Ti8In2Sb", "space_group": "C2/m", "property": "magnetic moments under pressure", "method": {"name": "r²SCAN, from cells of slightly less and more volume with the shape and atoms relaxed, at 0 K", "program": "dft", "known_error": "In our tests of r²SCAN on three strongly magnetic metals, the net moment's fall with pressure was within 12% of the measured one in two of them, but three times too small in YFe₂, and in 29 crystals whose d ln m/d ln V was 1 or more, another meta-GGA found no magnetic order in half, and typically differed by a factor of two in the rest."}, "notes": ["The values leave out spin–orbit coupling.", "The remaining notes are on the crystal's structure and ground state.", "r²SCAN can give a metal moments that are too large, or that the real one lacks, and can choose the wrong order."], "structure": {"cell": {"a": 15.307, "b": 3.966, "c": 6.928, "beta": 107.07}, "sites": [["Ti", "4i", 0.0815, 0, 0.4428], ["Ti", "4i", 0.183, 0, 0.9293], ["Ti", "4i", 0.3687, 0, 0.8143], ["Ti", "4i", 0.449, 0, 0.2747], ["In", "4i", 0.2755, 0, 0.359], ["Sb", "2a", 0, 0, 0]], "relaxed_in": "r²SCAN", "starting_structure": "a calculated one from the Alexandria database"}, "values": {"log_moment_slope_with_log_volume": 2.75, "hydrostatic_bulk_modulus_GPa": 107}, "ground_state": {"method": "r²SCAN", "program": "dft", "energy_above_hull_meV_per_atom": 33, "magnetic_order": "antiferromagnetic"}, "notes_on_the_results": {"notes": ["With 2% less and more volume (steps of 0.02 in ln V), and the shape and atoms relaxed, in the same magnetic order, the pressure changes by +2.24 and −2.05 GPa, which is a bulk modulus of 107 GPa. Each 1% of volume changes a by 0.35%, b by 0.33% and c by 0.33%, and the angles too.", "The integral of the spin density's size, which is 0.56 μB per atom, changes by −5.54% when squeezed and by +5.45% when stretched, so d ln m/d ln V is 2.75."]}, "run_times": {"this_property": ["r²SCAN relaxation in a fixed cell, 7 runs (22 atoms, 240 k-points, spin-polarised): from 80 s (3 steps) to 2.4 min (4 steps) on 16 vCPUs (AMD EPYC), summing to 14 min."]}}